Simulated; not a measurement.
{"formula": "In3Bi", "space_group": "I4/mmm", "property": "plasma frequency and Fermi velocity", "method": {"name": "r²SCAN+rVV10", "program": "The DFT code and BoltzTraP2 26.3.1", "known_error": "In our tests on 28 metals, its plasma frequencies missed the measured ones by 13% in the median and were mostly too high, most of all in the magnets Fe and FeSn, at 1.7 and 2.6 times the measured."}, "notes": ["BoltzTraP2 interpolated the bands from 1221 irreducible k-points. The sums over the Fermi surface are at 300 K, without spin–orbit coupling. The plasma frequency is Drude's, unscreened. All electrons are taken to have one mean free path λ, which isn't calculated. Correlations that make electrons heavier are left out."], "values": {"plasma_frequency_eV": 8.1, "rms_fermi_velocity_1e5_m_per_s": 12.8, "resistivity_times_mean_free_path_1e-16_ohm_m2": 10.1, "lowest_plasma_frequency_eV": 7.45, "highest_plasma_frequency_eV": 9.26, "resistivity_times_mean_free_path_along_best_axis_1e-16_ohm_m2": 8.02, "resistivity_times_mean_free_path_along_worst_axis_1e-16_ohm_m2": 11.6}, "structure": {"cell": {"a": 4.908, "c": 9.187}, "sites": [["In", "2a", 0, 0, 0], ["In", "4d", 0, 0.5, 0.25], ["Bi", "2b", 0, 0, 0.5]], "relaxed_in": "r²SCAN+rVV10", "starting_structure": "a calculated one from the Alexandria database"}, "ground_state": {"method": "r²SCAN+rVV10", "program": "dft", "energy_above_hull_meV_per_atom": 56, "magnetic_order": "none"}, "notes_on_the_results": {"notes": ["The plasma frequency is 7.45 eV in the ab plane and 9.26 along c, with a root mean square of 8.10. On their own k-mesh, these sums have 0.42 states per eV and atom at the Fermi level.", "The resistivity times λ is 11.6 × 10⁻¹⁶ Ω m² in the ab plane and 8.02 along c, with a harmonic mean of 10.1."]}, "run_times": {"this_property": ["r²SCAN+rVV10 single point with band energies, 2 runs (4 atoms, 432 k-points): 9 s (bands at 84 k-points) and 12 s (bands at 180 k-points) on 4 vCPUs (AMD EPYC).", "r²SCAN+rVV10 single point with band energies, 5 runs (4 atoms, 432 k-points): from 7 s (bands at 320 k-points) to 11 s (bands at 1,221 k-points) on 16 vCPUs (AMD EPYC), summing to 43 s.", "BoltzTraP2, band interpolation and Boltzmann transport, 4 runs (4 atoms, 5 bands): from 9 s (84 irreducible k-points) to 19 s (1,221 irreducible k-points) on 4 vCPUs (AMD EPYC), summing to 48 s.", "Together these used 16 vCPU-minutes."]}}